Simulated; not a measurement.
{"material": "Pt₅Ga₃ on 6H-SiC(000-1)", "family": "contacts to silicon carbide", "design": {"semiconductor": "6H-SiC", "face": "(000-1)", "contact": "Pt5Ga3"}, "name": "Pt₅Ga₃ on 6H-SiC(000-1)", "semiconductor": "6H-SiC", "semiconductor_face": "(000-1)", "contact": "Pt5Ga3", "contact_structure": "relaxed from COD 1523253", "contact_space_group": "Cmmm", "spin": "none, so any magnetic order is left out", "terminating_element": null, "segregated_element": null, "method": "Periodic cells of alternating semiconductor and contact, each with two interfaces and its own orientation of the contact, which takes the strain. The learned potential PET-MAD chose each cell's endings and arrangement. Our DFT code then relaxed all but the semiconductor's middle in r²SCAN (PAW, 480 eV). A barrier joins r²SCAN's Fermi level to the bulk's HSE06 band edges through the electrostatic potential in that middle, with spin–orbit coupling in the valence edge. It is the named face's, and the interface energy is the mean of that face's and the opposite one's. The interface energy is against the bulk semiconductor and the strained contact, whose strain energy is the learned potential's, at the chemical potentials given, which are in the middle of any range that is left free, and against the pure element for any added atoms. That with no reservoir has each cell at the potentials that favour it least, of those that the two crystals allow. A relaxation has settled once its forces are under 0.12 eV/Å and the next step promises under 0.03 eV, or once they are under 0.35 eV/Å and two steps have gained under 0.03 eV.", "check_against_measurements": {"summary": "This method failed its comparison with measurements on such contacts. Against 8 published barriers of cleanly laid or reacted contacts on bare 6H-SiC, it was 0.39 eV off (root mean square), and 0.18 eV too high on average. Seven more, on oxygen-covered 3C-SiC, were 0.71 eV too low. Over all 15, the difference between two contacts was 0.51 eV off, which is worse than the 0.41 eV of predicting none, and had the right sign in only 12 of 23 pairs that differ by 0.2 eV or more. Most compounds, and interface energies, are unchecked. The calculated gaps are 0.11 to 0.14 eV under the measured ones in Hara's thesis (Kyoto University). So these values are this method's, and aren't known to be a real contact's.", "properties": {}}, "notes": ["on this polar face the barrier is rough, as the potential's slope in the semiconductor's middle is followed in a straight line to the face", "every interface is clean and at 0 K; the search lets the outer 3 to 4 Å of each crystal mix, which for a reactive metal can take up most or all of the contact, as that may be only 11 Å thick", "the search is short and can miss the lowest arrangement, and the barriers have no image lowering or band bending", "the k-mesh is shifted to leave out the zone's centre, so states at a band's very edge aren't sampled; a negative barrier means that the Fermi level lies in the band, and its size is rough", "VASP supplied the band edges' small steps from the k-mesh to the true extrema, and the spin–orbit shift", "the search could add or remove outer atoms, so the element that meets the contact needn't be the one that usually ends this face"], "electron_barrier_eV": 0.88, "hole_barrier_eV": 2.03, "hse06_band_gap_eV": 2.91, "interface_energy_J_per_m2": 0.81, "interface_energy_with_no_reservoir_J_per_m2": 1.5, "values_are": "means over the cells", "cells_without_a_result": 0, "barrier_standard_error_eV": 0.16, "barrier_standard_error_is": "from the 0.27 eV by which such a contact's cells usually scatter", "chemical_potentials_against_the_elements_eV": {"Si": -0.36, "C": -0.36, "Pt": -0.47, "Ga": -0.78}, "cells": [{"contact_face": "(010)", "contact_strains_percent": [2.9, -5.9], "area_angstrom2": 57.4, "formula": "C63Ga18Pt35Si71", "electron_barrier_eV": 1.0, "hole_barrier_eV": 1.91, "interface_energy_J_per_m2": 0.7, "rough_electron_barrier_at_the_opposite_face_eV": 1.53, "k_mesh": [4, 4, 1], "largest_force_eV_per_angstrom": 0.113, "relaxation_settled": true, "thickest_mixed_layer_angstrom": 0.7, "contact_atoms": 53, "contact_atoms_over_3.6_angstrom_from_the_semiconductors": 35, "structure_from_the_learned_potential": {"lattice_angstrom": [[6.153, 5.329, 0.0], [-7.692, 2.664, 0.0], [5.637, 0.699, 39.327]], "species": ["Ga", "Ga", "Pt", "Pt", "Pt", "Ga", "Ga", "Pt", "Si", "Ga", "Ga", "Pt", "Pt", "Pt", "Pt", "Pt", "Pt", "Si", "Si", "Si", "Si", "Si", "Si", "Si", "C", "C", "C", "C", "C", "C", "C", "Si", "Si", "Si", "Si", "Si", "Si", "Si", "C", "C", "C", "C", "C", "C", "C", "Si", "Si", "Si", "Si", "Si", "Si", "Si", "C", "C", "C", "C", "C", "C", "C", "Si", "Si", "Si", "Si", "Si", "Si", "Si", "C", "C", "C", "C", "C", "C", "C", "Si", "Si", "Si", "Si", "Si", "Si", "Si", "C", "C", "C", "C", "C", "C", "C", "Si", "Si", "Si", "Si", "Si", "Si", "Si", "C", "C", "C", "C", "C", "C", "C", "Si", "Si", "Si", "Si", "Si", "Si", "Si", "C", "C", "C", "C", "C", "C", "C", "Si", "Si", "Si", "Si", "Si", "Si", "Si", "C", "C", "C", "C", "C", "C", "C", "Si", "Si", "Si", "Si", "Si", "Si", "Si", "C", "C", "C", "C", "C", "C", "C", "Si", "Si", "Si", "Si", "Si", "Si", "Si", "Pt", "Pt", "Pt", "Pt", "Pt", "Pt", "Ga", "Ga", "Pt", "Pt", "Pt", "Ga", "Ga", "Ga", "Ga", "Pt", "Pt", "Pt", "Pt", "Pt", "Pt", "Ga", "Ga", "Pt", "Pt", "Pt", "Pt", "Ga", "Ga", "Ga", "Ga", "Pt", "Pt", "Pt", "Pt", "Pt", "Pt"], "cartesian_positions_angstrom": [[-2.124, 5.838, -15.458], [-5.119, 3.44, -15.289], [2.993, 3.324, -15.24], [-1.993, 2.545, -15.169], [-0.152, 0.43, -15.196], [2.652, 5.829, -15.205], [0.435, 3.791, -14.745], [0.279, 6.43, -14.821], [-1.788, 0.95, -13.201], [-2.556, 3.888, -13.125], [-6.674, 2.518, -12.821], [-4.895, 4.478, -12.799], [-2.996, 6.687, -12.806], [1.984, 4.407, -12.756], [0.023, 2.252, -12.74], [-3.918, 1.796, -12.706], [-0.64, 5.192, -12.493], [-4.634, 4.438, -10.451], [1.558, 4.446, -10.434], [-3.134, 1.786, -10.451], [4.616, 4.404, -10.444], [-0.002, 1.819, -10.417], [-1.456, 4.493, -10.367], [-0.011, 7.06, -10.343], [-1.561, 0.887, -9.846], [-3.049, 3.576, -9.832], [-6.162, 3.544, -9.777], [3.082, 3.539, -9.764], [1.533, 6.21, -9.724], [0.032, 3.565, -9.715], [-1.554, 6.236, -9.686], [-1.546, 0.889, -7.917], [-3.069, 3.56, -7.907], [-6.155, 3.553, -7.879], [3.08, 3.547, -7.879], [1.538, 6.214, -7.852], [0.011, 3.557, -7.849], [-1.543, 6.227, -7.826], [-1.541, 2.662, -7.267], [-4.608, 2.672, -7.261], [3.083, 5.326, -7.254], [1.546, 2.661, -7.242], [-0.008, 0.017, -7.246], [-3.079, 5.324, -7.242], [-0.0, 5.333, -7.223], [-4.61, 2.669, -5.359], [-3.079, 5.325, -5.35], [-1.542, 2.663, -5.362], [0.002, 5.33, -5.34], [-0.003, 0.01, -5.351], [1.542, 2.664, -5.351], [3.082, 5.328, -5.356], [-6.151, 3.552, -4.719], [3.078, 3.553, -4.717], [-3.075, 3.552, -4.718], [-1.54, 6.221, -4.719], [-1.54, 0.891, -4.718], [-0.002, 3.549, -4.72], [1.544, 6.22, -4.72], [-6.153, 3.553, -2.831], [3.077, 3.553, -2.831], [-3.077, 3.553, -2.831], [-1.538, 6.217, -2.831], [-1.538, 0.888, -2.831], [0.0, 3.553, -2.831], [1.538, 6.217, -2.831], [0.0, 1.776, -2.204], [1.538, 4.441, -2.204], [-4.615, 4.441, -2.204], [4.615, 4.441, -2.204], [-3.077, 1.776, -2.204], [-1.538, 4.441, -2.204], [0.0, 7.105, -2.204], [0.0, 1.776, -0.317], [1.538, 4.441, -0.317], [-4.615, 4.441, -0.317], [4.615, 4.441, -0.317], [-3.077, 1.776, -0.317], [-1.538, 4.441, -0.317], [0.0, 7.105, -0.317], [-4.615, 2.664, 0.307], [-3.077, 5.329, 0.307], [-1.538, 2.664, 0.307], [0.0, 5.329, 0.307], [0.0, 0.0, 0.307], [1.538, 2.664, 0.307], [3.077, 5.329, 0.307], [-4.615, 2.664, 2.2], [-3.077, 5.329, 2.2], [-1.538, 2.664, 2.2], [0.0, 5.329, 2.2], [0.0, 0.0, 2.2], [1.538, 2.664, 2.2], [3.077, 5.329, 2.2], [0.0, 1.776, 2.831], [1.538, 4.441, 2.831], [-4.615, 4.441, 2.831], [4.615, 4.441, 2.831], [-3.077, 1.776, 2.831], [-1.538, 4.441, 2.831], [0.0, 7.105, 2.831], [0.002, 1.774, 4.716], [1.539, 4.439, 4.719], [-4.612, 4.44, 4.716], [4.614, 4.44, 4.716], [-3.078, 1.777, 4.716], [-1.54, 4.435, 4.716], [-0.0, 7.102, 4.716], [-6.147, 3.55, 5.344], [3.078, 3.55, 5.35], [-3.077, 3.55, 5.354], [-1.542, 6.21, 5.343], [-1.541, 0.89, 5.344], [-0.001, 3.549, 5.348], [1.538, 6.217, 5.35], [-1.547, 6.206, 7.221], [-1.542, 0.894, 7.223], [-6.142, 3.547, 7.224], [-0.003, 3.548, 7.23], [1.538, 6.217, 7.234], [3.077, 3.546, 7.234], [-3.077, 3.55, 7.242], [-7.69, 2.661, 7.819], [-0.005, 5.326, 7.852], [3.078, 5.326, 7.858], [1.536, 2.657, 7.859], [-1.541, 2.668, 7.884], [-3.082, 5.319, 7.888], [-4.606, 2.661, 7.892], [-7.689, 2.663, 9.676], [-0.009, 5.324, 9.731], [1.535, 2.654, 9.743], [3.08, 5.329, 9.74], [-1.532, 2.671, 9.786], [-3.084, 5.317, 9.791], [-4.602, 2.658, 9.798], [-1.546, 6.231, 10.356], [-1.52, 0.885, 10.352], [-6.164, 3.535, 10.374], [1.526, 6.197, 10.379], [3.065, 3.554, 10.386], [0.012, 3.556, 10.393], [-3.062, 3.546, 10.489], [-1.638, 6.561, 12.196], [-1.228, 0.768, 12.202], [2.805, 3.706, 12.242], [-6.38, 3.292, 12.231], [1.445, 5.906, 12.235], [0.294, 3.71, 12.266], [-2.994, 3.546, 12.416], [-3.196, 5.553, 13.611], [-4.678, 2.452, 13.613], [-1.197, 2.607, 13.648], [3.253, 5.551, 13.683], [1.717, 2.278, 13.804], [-0.383, 5.513, 13.838], [0.466, 3.775, 15.599], [-2.331, 1.414, 15.798], [3.055, 3.772, 15.876], [0.162, 1.276, 15.895], [1.333, 6.2, 15.943], [-1.618, 6.244, 15.97], [-4.827, 3.757, 15.986], [2.29, 5.003, 18.027], [-0.83, 2.334, 18.011], [1.713, 2.561, 18.221], [4.816, 5.075, 17.67], [-0.261, 4.766, 17.886], [-3.308, 2.13, 18.022], [-6.185, 2.38, 17.75], [-3.153, 4.89, 17.549], [-1.562, 6.332, 19.483], [-4.693, 3.631, 19.612], [1.083, 6.32, 20.01], [-2.105, 3.86, 19.901], [0.138, 0.836, 19.923], [3.608, 3.9, 20.001], [0.691, 3.764, 20.316], [-2.407, 1.075, 20.402], [-6.312, 2.359, 21.93], [-3.133, 5.116, 21.959], [-0.66, 5.241, 21.991], [-3.732, 2.624, 21.944], [5.054, 4.96, 22.346], [2.041, 2.133, 21.724], [-0.83, 2.45, 21.939], [2.213, 4.917, 22.307]]}, "structure_relaxed_in_r2scan": {"lattice_angstrom": [[6.153, 5.329, 0.0], [-7.692, 2.664, 0.0], [5.565, 0.656, 39.334]], "species": ["Ga", "Ga", "Pt", "Pt", "Pt", "Ga", "Ga", "Pt", "Si", "Ga", "Ga", "Pt", "Pt", "Pt", "Pt", "Pt", "Pt", "Si", "Si", "Si", "Si", "Si", "Si", "Si", "C", "C", "C", "C", "C", "C", "C", "Si", "Si", "Si", "Si", "Si", "Si", "Si", "C", "C", "C", "C", "C", "C", "C", "Si", "Si", "Si", "Si", "Si", "Si", "Si", "C", "C", "C", "C", "C", "C", "C", "Si", "Si", "Si", "Si", "Si", "Si", "Si", "C", "C", "C", "C", "C", "C", "C", "Si", "Si", "Si", "Si", "Si", "Si", "Si", "C", "C", "C", "C", "C", "C", "C", "Si", "Si", "Si", "Si", "Si", "Si", "Si", "C", "C", "C", "C", "C", "C", "C", "Si", "Si", "Si", "Si", "Si", "Si", "Si", "C", "C", "C", "C", "C", "C", "C", "Si", "Si", "Si", "Si", "Si", "Si", "Si", "C", "C", "C", "C", "C", "C", "C", "Si", "Si", "Si", "Si", "Si", "Si", "Si", "C", "C", "C", "C", "C", "C", "C", "Si", "Si", "Si", "Si", "Si", "Si", "Si", "Pt", "Pt", "Pt", "Pt", "Pt", "Pt", "Ga", "Ga", "Pt", "Pt", "Pt", "Ga", "Ga", "Ga", "Ga", "Pt", "Pt", "Pt", "Pt", "Pt", "Pt", "Ga", "Ga", "Pt", "Pt", "Pt", "Pt", "Ga", "Ga", "Ga", "Ga", "Pt", "Pt", "Pt", "Pt", "Pt", "Pt"], "cartesian_positions_angstrom": [[-2.114, 5.895, -15.512], [-5.175, 3.452, -15.303], [2.985, 3.316, -15.31], [-1.954, 2.507, -15.228], [-0.116, 0.447, -15.221], [2.65, 5.812, -15.181], [0.459, 3.772, -14.748], [0.29, 6.414, -14.802], [-1.742, 0.927, -13.248], [-2.523, 3.764, -13.1], [-6.663, 2.449, -12.763], [-4.842, 4.444, -12.804], [-3.003, 6.664, -12.804], [2.019, 4.344, -12.771], [0.062, 2.192, -12.734], [-3.902, 1.722, -12.688], [-0.651, 5.121, -12.52], [-4.64, 4.447, -10.435], [1.541, 4.449, -10.439], [-3.143, 1.787, -10.43], [4.614, 4.406, -10.432], [-0.011, 1.818, -10.407], [-1.469, 4.493, -10.366], [-0.028, 7.108, -10.345], [-1.568, 0.887, -9.838], [-3.057, 3.581, -9.823], [-6.166, 3.569, -9.752], [3.073, 3.552, -9.761], [1.512, 6.214, -9.735], [0.023, 3.565, -9.716], [-1.558, 6.241, -9.693], [-1.551, 0.891, -7.913], [-3.071, 3.566, -7.901], [-6.157, 3.563, -7.869], [3.074, 3.555, -7.875], [1.529, 6.218, -7.859], [0.007, 3.561, -7.851], [-1.548, 6.23, -7.832], [-1.544, 2.666, -7.261], [-4.61, 2.674, -7.255], [3.076, 5.333, -7.25], [1.541, 2.67, -7.23], [-0.011, 0.019, -7.243], [-3.084, 5.329, -7.236], [-0.006, 5.336, -7.219], [-4.613, 2.67, -5.358], [-3.081, 5.328, -5.348], [-1.543, 2.664, -5.361], [-0.001, 5.333, -5.34], [-0.006, 0.009, -5.352], [1.539, 2.667, -5.346], [3.078, 5.332, -5.356], [-6.153, 3.554, -4.717], [3.076, 3.557, -4.714], [-3.077, 3.554, -4.716], [-1.542, 6.223, -4.715], [-1.542, 0.893, -4.716], [-0.004, 3.553, -4.716], [1.54, 6.222, -4.716], [-6.153, 3.553, -2.831], [3.077, 3.553, -2.831], [-3.077, 3.553, -2.831], [-1.538, 6.217, -2.831], [-1.538, 0.888, -2.831], [0.0, 3.553, -2.831], [1.538, 6.217, -2.831], [0.0, 1.776, -2.204], [1.538, 4.441, -2.204], [-4.615, 4.441, -2.204], [4.615, 4.441, -2.204], [-3.077, 1.776, -2.204], [-1.538, 4.441, -2.204], [0.0, 7.105, -2.204], [0.0, 1.776, -0.317], [1.538, 4.441, -0.317], [-4.615, 4.441, -0.317], [4.615, 4.441, -0.317], [-3.077, 1.776, -0.317], [-1.538, 4.441, -0.317], [0.0, 7.105, -0.317], [-4.615, 2.664, 0.307], [-3.077, 5.329, 0.307], [-1.538, 2.664, 0.307], [0.0, 5.329, 0.307], [0.0, 0.0, 0.307], [1.538, 2.664, 0.307], [3.077, 5.329, 0.307], [-4.615, 2.664, 2.2], [-3.077, 5.329, 2.2], [-1.538, 2.664, 2.2], [0.0, 5.329, 2.2], [0.0, 0.0, 2.2], [1.538, 2.664, 2.2], [3.077, 5.329, 2.2], [0.0, 1.776, 2.831], [1.538, 4.441, 2.831], [-4.615, 4.441, 2.831], [4.615, 4.441, 2.831], [-3.077, 1.776, 2.831], [-1.538, 4.441, 2.831], [0.0, 7.105, 2.831], [-0.0, 1.776, 4.718], [1.536, 4.441, 4.721], [-4.614, 4.441, 4.717], [4.611, 4.441, 4.718], [-3.081, 1.779, 4.717], [-1.542, 4.438, 4.717], [-0.002, 7.104, 4.718], [-6.15, 3.551, 5.345], [3.075, 3.551, 5.35], [-3.08, 3.552, 5.353], [-1.544, 6.212, 5.343], [-1.544, 0.892, 5.344], [-0.003, 3.55, 5.347], [1.536, 6.219, 5.35], [-1.551, 6.208, 7.226], [-1.547, 0.898, 7.228], [-6.144, 3.55, 7.229], [-0.007, 3.55, 7.234], [1.534, 6.22, 7.238], [3.073, 3.547, 7.239], [-3.081, 3.553, 7.245], [-7.693, 2.665, 7.815], [-0.011, 5.328, 7.849], [3.073, 5.328, 7.856], [1.532, 2.658, 7.86], [-1.544, 2.673, 7.878], [-3.086, 5.322, 7.886], [-4.61, 2.663, 7.891], [-7.696, 2.668, 9.674], [-0.018, 5.328, 9.734], [1.53, 2.66, 9.752], [3.066, 5.328, 9.743], [-1.538, 2.681, 9.788], [-3.091, 5.32, 9.8], [-4.604, 2.658, 9.808], [-1.557, 6.243, 10.349], [-1.531, 0.893, 10.335], [-6.168, 3.538, 10.376], [1.514, 6.194, 10.378], [3.058, 3.559, 10.387], [0.009, 3.562, 10.392], [-3.064, 3.55, 10.491], [-1.655, 6.59, 12.194], [-1.28, 0.768, 12.179], [2.785, 3.691, 12.248], [-6.324, 3.235, 12.234], [1.42, 5.896, 12.238], [0.314, 3.719, 12.272], [-2.952, 3.534, 12.432], [-3.198, 5.542, 13.595], [-4.62, 2.43, 13.624], [-1.144, 2.571, 13.631], [3.239, 5.534, 13.671], [1.769, 2.207, 13.818], [-0.423, 5.518, 13.857], [0.509, 3.805, 15.541], [-2.296, 1.32, 15.781], [3.078, 3.74, 15.865], [0.184, 1.34, 15.945], [1.329, 6.212, 15.929], [-1.646, 6.23, 15.975], [-4.769, 3.722, 15.991], [2.316, 5.007, 17.974], [-0.839, 2.398, 18.0], [1.703, 2.577, 18.199], [4.847, 5.104, 17.723], [-0.234, 4.823, 17.887], [-3.312, 2.156, 17.95], [-6.168, 2.379, 17.768], [-3.143, 4.929, 17.6], [-1.602, 6.32, 19.501], [-4.657, 3.667, 19.6], [1.184, 6.3, 19.987], [-2.055, 3.825, 19.88], [0.143, 0.837, 19.926], [3.499, 3.971, 20.036], [0.701, 3.746, 20.303], [-2.374, 1.115, 20.389], [-6.307, 2.35, 21.873], [-3.128, 5.125, 21.895], [-0.657, 5.272, 21.91], [-3.717, 2.644, 21.921], [5.014, 4.965, 22.361], [2.029, 2.099, 21.742], [-0.8, 2.466, 21.966], [2.166, 4.848, 22.384]]}}, {"contact_face": "(110)", "contact_strains_percent": [3.7, -2.9], "area_angstrom2": 65.6, "formula": "C64Ga27Pt51Si73", "electron_barrier_eV": 0.73, "hole_barrier_eV": 2.18, "interface_energy_J_per_m2": 0.84, "rough_electron_barrier_at_the_opposite_face_eV": 1.43, "k_mesh": [6, 2, 1], "largest_force_eV_per_angstrom": 0.089, "relaxation_settled": true, "thickest_mixed_layer_angstrom": 0.0, "contact_atoms": 78, "contact_atoms_over_3.6_angstrom_from_the_semiconductors": 58, "structure_from_the_learned_potential": {"lattice_angstrom": [[4.615, 2.664, 0.0], [-6.153, 10.658, 0.0], [1.711, -5.869, 40.564]], "species": ["Ga", "Ga", "Ga", "Pt", "Pt", "Pt", "Pt", "Pt", "Pt", "Ga", "Ga", "Ga", "Pt", "Pt", "Pt", "Pt", "Pt", "Pt", "Si", "Si", "Si", "Si", "Si", "Si", "Si", "Si", "Si", "C", "C", "C", "C", "C", "C", "C", "C", "Si", "Si", "Si", "Si", "Si", "Si", "Si", "Si", "C", "C", "C", "C", "C", "C", "C", "C", "Si", "Si", "Si", "Si", "Si", "Si", "Si", "Si", "C", "C", "C", "C", "C", "C", "C", "C", "Si", "Si", "Si", "Si", "Si", "Si", "Si", "Si", "C", "C", "C", "C", "C", "C", "C", "C", "Si", "Si", "Si", "Si", "Si", "Si", "Si", "Si", "C", "C", "C", "C", "C", "C", "C", "C", "Si", "Si", "Si", "Si", "Si", "Si", "Si", "Si", "C", "C", "C", "C", "C", "C", "C", "C", "Si", "Si", "Si", "Si", "Si", "Si", "Si", "Si", "C", "C", "C", "C", "C", "C", "C", "C", "Si", "Si", "Si", "Si", "Si", "Si", "Si", "Si", "C", "C", "C", "C", "C", "C", "C", "C", "Si", "Si", "Si", "Si", "Si", "Si", "Si", "Si", "Pt", "Pt", "Pt", "Pt", "Pt", "Pt", "Ga", "Ga", "Ga", "Pt", "Pt", "Pt", "Pt", "Pt", "Pt", "Ga", "Ga", "Ga", "Pt", "Pt", "Pt", "Ga", "Ga", "Ga", "Pt", "Pt", "Pt", "Pt", "Pt", "Pt", "Ga", "Ga", "Ga", "Pt", "Pt", "Pt", "Pt", "Pt", "Pt", "Ga", "Ga", "Ga", "Pt", "Pt", "Pt", "Ga", "Ga", "Ga", "Pt", "Pt", "Pt", "Pt", "Pt", "Pt", "Ga", "Ga", "Ga", "Pt", "Pt", "Pt"], "cartesian_positions_angstrom": [[-1.498, 5.101, -15.544], [0.598, 1.459, -15.54], [-3.585, 8.584, -15.405], [-1.246, 9.931, -15.525], [0.728, 6.637, -15.503], [3.058, 2.611, -15.497], [0.668, 3.915, -14.796], [-3.792, 10.793, -14.251], [-1.769, 7.297, -14.261], [2.709, 5.15, -13.797], [0.649, 8.815, -13.604], [-1.282, 12.162, -13.578], [0.246, 1.635, -12.758], [-1.52, 9.784, -12.761], [-1.538, 4.767, -12.745], [0.491, 6.524, -12.74], [2.792, 2.496, -12.735], [-3.748, 8.494, -12.457], [0.678, 3.959, -12.388], [3.063, 1.82, -10.481], [0.032, 7.076, -10.481], [-1.534, 9.774, -10.445], [-3.115, 7.203, -10.428], [-4.55, 9.687, -10.428], [-0.014, 1.739, -10.412], [-1.577, 4.451, -10.406], [1.517, 4.429, -10.256], [-4.6, 11.512, -9.83], [-1.56, 6.252, -9.828], [-1.543, 11.568, -9.822], [0.014, 8.872, -9.821], [-0.049, 3.526, -9.722], [1.535, 6.211, -9.717], [3.068, 3.555, -9.716], [-3.035, 8.908, -9.664], [-1.537, 11.555, -7.91], [0.007, 8.881, -7.909], [-4.606, 11.535, -7.906], [-1.545, 6.234, -7.905], [-0.02, 3.543, -7.843], [1.535, 6.222, -7.841], [3.078, 3.549, -7.841], [-3.063, 8.891, -7.823], [-0.004, 10.657, -7.263], [-6.143, 10.657, -7.255], [-3.074, 5.341, -7.256], [1.532, 2.652, -7.252], [-0.015, 5.332, -7.252], [-1.521, 7.994, -7.245], [-3.069, 10.675, -7.247], [3.064, 5.324, -7.217], [-4.618, 7.992, -5.361], [-3.073, 10.667, -5.354], [-3.076, 5.337, -5.356], [-1.529, 7.994, -5.353], [-1.542, 2.663, -5.336], [-0.007, 5.332, -5.352], [0.007, -0.002, -5.356], [1.537, 2.658, -5.352], [-1.536, 11.547, -4.718], [1.539, 0.887, -4.716], [0.002, 8.884, -4.718], [-3.076, 8.883, -4.727], [1.533, 6.222, -4.719], [-1.54, 6.22, -4.716], [3.077, 3.547, -4.719], [0.0, 3.553, -4.718], [-1.538, 11.546, -2.831], [1.538, 0.888, -2.831], [0.0, 8.882, -2.831], [-3.077, 8.882, -2.831], [1.538, 6.217, -2.831], [-1.538, 6.217, -2.831], [3.077, 3.553, -2.831], [0.0, 3.553, -2.831], [-3.077, 12.434, -2.204], [0.0, 1.776, -2.204], [-1.538, 9.77, -2.204], [-4.615, 9.77, -2.204], [0.0, 7.105, -2.204], [-3.077, 7.105, -2.204], [1.538, 4.441, -2.204], [-1.538, 4.441, -2.204], [-3.077, 12.434, -0.317], [0.0, 1.776, -0.317], [-1.538, 9.77, -0.317], [-4.615, 9.77, -0.317], [0.0, 7.105, -0.317], [-3.077, 7.105, -0.317], [1.538, 4.441, -0.317], [-1.538, 4.441, -0.317], [-4.615, 7.993, 0.307], [-3.077, 10.658, 0.307], [-3.077, 5.329, 0.307], [-1.538, 7.993, 0.307], [-1.538, 2.664, 0.307], [0.0, 5.329, 0.307], [0.0, 0.0, 0.307], [1.538, 2.664, 0.307], [-4.615, 7.993, 2.2], [-3.077, 10.658, 2.2], [-3.077, 5.329, 2.2], [-1.538, 7.993, 2.2], [-1.538, 2.664, 2.2], [0.0, 5.329, 2.2], [0.0, 0.0, 2.2], [1.538, 2.664, 2.2], [-3.077, 12.434, 2.831], [0.0, 1.776, 2.831], [-1.538, 9.77, 2.831], [-4.615, 9.77, 2.831], [0.0, 7.105, 2.831], [-3.077, 7.105, 2.831], [1.538, 4.441, 2.831], [-1.538, 4.441, 2.831], [-3.077, 12.43, 4.699], [-0.001, 1.782, 4.711], [-1.537, 9.763, 4.714], [-4.617, 9.768, 4.702], [0.001, 7.101, 4.726], [-3.074, 7.098, 4.717], [1.536, 4.445, 4.714], [-1.539, 4.44, 4.727], [-1.538, 11.543, 5.331], [1.538, 0.889, 5.327], [0.007, 8.875, 5.365], [-3.085, 8.873, 5.333], [1.537, 6.218, 5.376], [-1.536, 6.212, 5.378], [3.072, 3.546, 5.319], [0.004, 3.562, 5.367], [3.081, 3.535, 7.186], [-3.101, 8.88, 7.205], [1.537, 0.885, 7.199], [-1.544, 11.546, 7.204], [0.004, 8.878, 7.254], [0.011, 3.56, 7.258], [-1.533, 6.22, 7.273], [1.551, 6.212, 7.271], [-3.085, 10.656, 7.808], [-1.522, 2.634, 7.826], [-6.151, 10.655, 7.81], [-1.559, 8.008, 7.844], [1.553, 2.654, 7.858], [-0.02, 10.658, 7.876], [-3.062, 5.322, 7.933], [0.009, 5.347, 7.947], [-1.311, 2.314, 9.652], [-1.708, 8.334, 9.671], [-2.889, 10.486, 9.657], [-0.037, 0.295, 9.666], [1.426, 2.466, 9.73], [-0.331, 10.589, 9.744], [-2.984, 5.306, 9.826], [0.015, 5.456, 9.852], [-1.425, 4.093, 11.078], [-4.686, 9.845, 11.079], [-2.963, 12.303, 11.114], [-3.219, 7.251, 11.128], [-0.197, 7.489, 11.173], [1.591, 4.308, 11.158], [1.201, 2.181, 12.666], [-2.7, 9.38, 12.687], [-0.684, 5.701, 12.897], [3.712, 3.599, 13.11], [-0.53, 10.601, 13.142], [1.582, 7.102, 13.33], [-1.011, 7.985, 13.963], [-3.042, 11.586, 13.963], [1.141, 4.364, 14.01], [-5.225, 10.239, 14.107], [-3.216, 6.734, 14.212], [-1.131, 3.144, 14.272], [-3.336, 9.012, 15.353], [0.761, 1.841, 15.391], [-1.225, 5.467, 15.443], [-0.998, 10.372, 15.733], [3.126, 3.19, 15.73], [1.063, 6.812, 15.846], [-3.037, 11.52, 16.771], [1.158, 4.423, 16.756], [-1.002, 8.036, 16.765], [-5.342, 10.167, 16.975], [-1.185, 3.129, 17.042], [-3.285, 6.65, 16.98], [-3.109, 9.129, 18.033], [1.018, 2.002, 18.038], [-1.039, 5.594, 18.071], [-0.845, 10.415, 18.503], [3.279, 3.334, 18.504], [1.233, 6.876, 18.521], [-3.301, 11.394, 19.547], [0.782, 4.254, 19.505], [-1.238, 7.804, 19.546], [-5.601, 10.047, 19.625], [-1.494, 2.934, 19.673], [-3.55, 6.488, 19.64], [-3.649, 8.805, 20.665], [0.461, 1.68, 20.756], [-1.612, 5.253, 20.769], [-1.352, 10.13, 21.246], [2.767, 3.022, 21.182], [0.702, 6.587, 21.187], [-3.422, 11.319, 22.306], [0.724, 4.219, 22.254], [-1.355, 7.732, 22.311], [-5.698, 9.919, 22.337], [-1.571, 2.878, 22.313], [-3.713, 6.473, 22.338], [-3.448, 8.92, 23.288], [0.646, 1.854, 23.53], [-1.358, 5.33, 23.528], [-1.26, 10.166, 24.084], [2.983, 3.213, 23.845], [1.002, 6.671, 23.834]]}, "structure_relaxed_in_r2scan": {"lattice_angstrom": [[4.615, 2.664, 0.0], [-6.153, 10.658, 0.0], [1.717, -5.874, 40.572]], "species": ["Ga", "Ga", "Ga", "Pt", "Pt", "Pt", "Pt", "Pt", "Pt", "Ga", "Ga", "Ga", "Pt", "Pt", "Pt", "Pt", "Pt", "Pt", "Si", "Si", "Si", "Si", "Si", "Si", "Si", "Si", "Si", "C", "C", "C", "C", "C", "C", "C", "C", "Si", "Si", "Si", "Si", "Si", "Si", "Si", "Si", "C", "C", "C", "C", "C", "C", "C", "C", "Si", "Si", "Si", "Si", "Si", "Si", "Si", "Si", "C", "C", "C", "C", "C", "C", "C", "C", "Si", "Si", "Si", "Si", "Si", "Si", "Si", "Si", "C", "C", "C", "C", "C", "C", "C", "C", "Si", "Si", "Si", "Si", "Si", "Si", "Si", "Si", "C", "C", "C", "C", "C", "C", "C", "C", "Si", "Si", "Si", "Si", "Si", "Si", "Si", "Si", "C", "C", "C", "C", "C", "C", "C", "C", "Si", "Si", "Si", "Si", "Si", "Si", "Si", "Si", "C", "C", "C", "C", "C", "C", "C", "C", "Si", "Si", "Si", "Si", "Si", "Si", "Si", "Si", "C", "C", "C", "C", "C", "C", "C", "C", "Si", "Si", "Si", "Si", "Si", "Si", "Si", "Si", "Pt", "Pt", "Pt", "Pt", "Pt", "Pt", "Ga", "Ga", "Ga", "Pt", "Pt", "Pt", "Pt", "Pt", "Pt", "Ga", "Ga", "Ga", "Pt", "Pt", "Pt", "Ga", "Ga", "Ga", "Pt", "Pt", "Pt", "Pt", "Pt", "Pt", "Ga", "Ga", "Ga", "Pt", "Pt", "Pt", "Pt", "Pt", "Pt", "Ga", "Ga", "Ga", "Pt", "Pt", "Pt", "Ga", "Ga", "Ga", "Pt", "Pt", "Pt", "Pt", "Pt", "Pt", "Ga", "Ga", "Ga", "Pt", "Pt", "Pt"], "cartesian_positions_angstrom": [[-1.588, 5.1, -15.503], [0.549, 1.396, -15.506], [-3.68, 8.527, -15.386], [-1.283, 9.91, -15.596], [0.754, 6.484, -15.572], [2.922, 2.73, -15.573], [0.488, 3.828, -14.743], [-3.727, 10.802, -14.347], [-1.733, 7.351, -14.345], [2.645, 5.081, -13.958], [0.854, 8.844, -13.289], [-1.144, 12.307, -13.284], [0.165, 1.645, -12.775], [-1.425, 9.836, -12.831], [-1.562, 4.651, -12.777], [0.389, 6.524, -12.754], [2.761, 2.399, -12.757], [-3.642, 8.555, -12.453], [0.729, 3.97, -12.374], [3.062, 1.821, -10.474], [0.031, 7.072, -10.472], [-1.525, 9.778, -10.475], [-3.105, 7.204, -10.392], [-4.544, 9.697, -10.39], [-0.012, 1.744, -10.412], [-1.572, 4.448, -10.414], [1.527, 4.435, -10.258], [-4.596, 11.514, -9.821], [-1.557, 6.251, -9.822], [-1.538, 11.566, -9.822], [0.016, 8.873, -9.822], [-0.042, 3.529, -9.722], [1.54, 6.215, -9.719], [3.075, 3.556, -9.719], [-3.018, 8.916, -9.657], [-1.538, 11.555, -7.908], [0.008, 8.879, -7.908], [-4.605, 11.534, -7.899], [-1.545, 6.232, -7.9], [-0.02, 3.542, -7.848], [1.539, 6.22, -7.847], [3.079, 3.552, -7.847], [-3.055, 8.894, -7.817], [-0.0, 10.658, -7.261], [-6.144, 10.657, -7.25], [-3.074, 5.338, -7.25], [1.534, 2.654, -7.25], [-0.012, 5.332, -7.25], [-1.519, 7.993, -7.236], [-3.068, 10.675, -7.236], [3.067, 5.323, -7.212], [-4.619, 7.992, -5.36], [-3.073, 10.667, -5.349], [-3.076, 5.335, -5.355], [-1.529, 7.992, -5.349], [-1.542, 2.663, -5.336], [-0.006, 5.331, -5.354], [0.006, -0.002, -5.355], [1.537, 2.659, -5.353], [-1.535, 11.548, -4.715], [1.538, 0.888, -4.714], [0.003, 8.884, -4.715], [-3.076, 8.883, -4.724], [1.534, 6.22, -4.716], [-1.539, 6.218, -4.714], [3.077, 3.548, -4.716], [0.001, 3.553, -4.716], [-1.538, 11.546, -2.831], [1.538, 0.888, -2.831], [0.0, 8.882, -2.831], [-3.077, 8.882, -2.831], [1.538, 6.217, -2.831], [-1.538, 6.217, -2.831], [3.077, 3.553, -2.831], [0.0, 3.553, -2.831], [-3.077, 12.434, -2.204], [0.0, 1.776, -2.204], [-1.538, 9.77, -2.204], [-4.615, 9.77, -2.204], [0.0, 7.105, -2.204], [-3.077, 7.105, -2.204], [1.538, 4.441, -2.204], [-1.538, 4.441, -2.204], [-3.077, 12.434, -0.317], [0.0, 1.776, -0.317], [-1.538, 9.77, -0.317], [-4.615, 9.77, -0.317], [0.0, 7.105, -0.317], [-3.077, 7.105, -0.317], [1.538, 4.441, -0.317], [-1.538, 4.441, -0.317], [-4.615, 7.993, 0.307], [-3.077, 10.658, 0.307], [-3.077, 5.329, 0.307], [-1.538, 7.993, 0.307], [-1.538, 2.664, 0.307], [0.0, 5.329, 0.307], [0.0, 0.0, 0.307], [1.538, 2.664, 0.307], [-4.615, 7.993, 2.2], [-3.077, 10.658, 2.2], [-3.077, 5.329, 2.2], [-1.538, 7.993, 2.2], [-1.538, 2.664, 2.2], [0.0, 5.329, 2.2], [0.0, 0.0, 2.2], [1.538, 2.664, 2.2], [-3.077, 12.434, 2.831], [0.0, 1.776, 2.831], [-1.538, 9.77, 2.831], [-4.615, 9.77, 2.831], [0.0, 7.105, 2.831], [-3.077, 7.105, 2.831], [1.538, 4.441, 2.831], [-1.538, 4.441, 2.831], [-3.077, 12.433, 4.699], [0.001, 1.781, 4.715], [-1.538, 9.767, 4.715], [-4.618, 9.771, 4.702], [0.0, 7.102, 4.728], [-3.075, 7.099, 4.718], [1.535, 4.445, 4.718], [-1.539, 4.44, 4.73], [-1.538, 11.548, 5.326], [1.542, 0.89, 5.328], [0.004, 8.879, 5.361], [-3.086, 8.876, 5.326], [1.536, 6.218, 5.372], [-1.537, 6.212, 5.374], [3.072, 3.548, 5.316], [0.004, 3.56, 5.369], [3.08, 3.537, 7.184], [-3.1, 8.883, 7.199], [1.541, 0.882, 7.205], [-1.547, 11.557, 7.2], [-0.002, 8.884, 7.253], [0.009, 3.557, 7.27], [-1.534, 6.218, 7.274], [1.544, 6.214, 7.273], [-3.076, 10.655, 7.805], [-1.532, 2.632, 7.826], [-6.153, 10.663, 7.811], [-1.563, 8.008, 7.833], [1.557, 2.649, 7.864], [-0.026, 10.67, 7.865], [-3.071, 5.329, 7.925], [0.009, 5.344, 7.949], [-1.375, 2.303, 9.657], [-1.748, 8.28, 9.668], [-2.841, 10.461, 9.656], [-0.058, 0.335, 9.669], [1.489, 2.457, 9.75], [-0.334, 10.668, 9.741], [-3.014, 5.306, 9.818], [0.013, 5.43, 9.866], [-1.468, 4.101, 11.051], [-4.656, 9.911, 11.068], [-2.916, 12.29, 11.134], [-3.271, 7.248, 11.096], [-0.218, 7.455, 11.154], [1.578, 4.288, 11.183], [1.232, 2.177, 12.715], [-2.726, 9.349, 12.7], [-0.708, 5.683, 12.895], [3.688, 3.602, 13.119], [-0.534, 10.606, 13.145], [1.544, 7.101, 13.332], [-1.031, 7.979, 13.97], [-3.049, 11.563, 13.961], [1.096, 4.358, 14.012], [-5.248, 10.238, 14.089], [-3.236, 6.726, 14.2], [-1.169, 3.135, 14.264], [-3.385, 8.992, 15.347], [0.723, 1.813, 15.376], [-1.266, 5.445, 15.424], [-1.007, 10.381, 15.734], [3.121, 3.205, 15.746], [1.052, 6.841, 15.866], [-3.024, 11.55, 16.73], [1.168, 4.464, 16.737], [-1.01, 8.07, 16.735], [-5.316, 10.166, 17.042], [-1.155, 3.133, 17.074], [-3.277, 6.653, 17.022], [-3.087, 9.14, 18.032], [1.031, 2.018, 18.025], [-1.011, 5.598, 18.052], [-0.826, 10.413, 18.557], [3.287, 3.351, 18.528], [1.272, 6.878, 18.547], [-3.323, 11.391, 19.496], [0.771, 4.246, 19.48], [-1.238, 7.769, 19.5], [-5.6, 10.055, 19.649], [-1.479, 2.94, 19.713], [-3.527, 6.482, 19.658], [-3.651, 8.799, 20.691], [0.461, 1.684, 20.791], [-1.601, 5.248, 20.815], [-1.33, 10.136, 21.208], [2.784, 3.023, 21.193], [0.72, 6.592, 21.204], [-3.376, 11.308, 22.24], [0.781, 4.241, 22.206], [-1.338, 7.779, 22.242], [-5.682, 9.96, 22.369], [-1.522, 2.906, 22.42], [-3.659, 6.456, 22.373], [-3.433, 8.922, 23.349], [0.633, 1.828, 23.575], [-1.379, 5.32, 23.577], [-1.198, 10.205, 23.957], [2.926, 3.144, 23.855], [0.91, 6.643, 23.854]]}}, {"contact_face": "(111)", "contact_strains_percent": [3.5, -3.9], "area_angstrom2": 73.8, "formula": "C81Ga24Pt44Si91", "electron_barrier_eV": 0.92, "hole_barrier_eV": 1.99, "interface_energy_J_per_m2": 0.9, "rough_electron_barrier_at_the_opposite_face_eV": 1.5, "k_mesh": [4, 4, 1], "largest_force_eV_per_angstrom": 0.075, "relaxation_settled": true, "thickest_mixed_layer_angstrom": 1.0, "contact_atoms": 68, "contact_atoms_over_3.6_angstrom_from_the_semiconductors": 44, "structure_from_the_learned_potential": {"lattice_angstrom": [[6.153, 5.329, 0.0], [-4.615, 7.993, 0.0], [-2.986, -1.466, 39.314]], "species": ["Pt", "Pt", "Pt", "Pt", "Pt", "Ga", "Pt", "Ga", "Ga", "Ga", "Si", "Ga", "Pt", "Pt", "Pt", "Pt", "Pt", "Ga", "Pt", "Pt", "Si", "Si", "Si", "Si", "Si", "Si", "Si", "Si", "Si", "C", "C", "C", "C", "C", "C", "C", "C", "C", "Si", "Si", "Si", "Si", "Si", "Si", "Si", "Si", "Si", "C", "C", "C", "C", "C", "C", "C", "C", "C", "Si", "Si", "Si", "Si", "Si", "Si", "Si", "Si", "Si", "C", "C", "C", "C", "C", "C", "C", "C", "C", "Si", "Si", "Si", "Si", "Si", "Si", "Si", "Si", "Si", "C", "C", "C", "C", "C", "C", "C", "C", "C", "Si", "Si", "Si", "Si", "Si", "Si", "Si", "Si", "Si", "C", "C", "C", "C", "C", "C", "C", "C", "C", "Si", "Si", "Si", "Si", "Si", "Si", "Si", "Si", "Si", "C", "C", "C", "C", "C", "C", "C", "C", "C", "Si", "Si", "Si", "Si", "Si", "Si", "Si", "Si", "Si", "C", "C", "C", "C", "C", "C", "C", "C", "C", "Si", "Si", "Si", "Si", "Si", "Si", "Si", "Si", "Si", "C", "C", "C", "C", "C", "C", "C", "C", "C", "Si", "Si", "Si", "Si", "Si", "Si", "Si", "Si", "Si", "C", "C", "C", "C", "C", "C", "C", "C", "C", "Si", "Si", "Si", "Si", "Si", "Si", "Si", "Si", "Si", "Pt", "Pt", "Pt", "Pt", "Pt", "Pt", "Pt", "Ga", "Ga", "Ga", "Ga", "Pt", "Pt", "Pt", "Ga", "Pt", "Ga", "Pt", "Pt", "Pt", "Pt", "Pt", "Pt", "Ga", "Ga", "Pt", "Pt", "Ga", "Ga", "Ga", "Ga", "Pt", "Pt", "Pt", "Pt", "Pt", "Pt", "Pt", "Pt", "Ga", "Ga", "Pt", "Pt", "Ga", "Ga", "Ga", "Ga", "Pt", "Pt"], "cartesian_positions_angstrom": [[-0.048, 9.388, -15.561], [2.687, 8.596, -15.284], [-0.773, 2.772, -15.428], [2.001, 2.424, -15.35], [3.511, 5.731, -15.046], [0.054, 0.33, -14.979], [-2.035, 7.452, -14.961], [0.731, 7.125, -14.758], [1.119, 10.608, -13.629], [0.153, 4.4, -13.525], [2.948, 3.678, -13.509], [4.031, 7.545, -13.17], [4.934, 4.818, -12.808], [0.365, 1.918, -12.866], [-1.382, 9.457, -12.824], [-2.195, 4.766, -12.706], [-0.457, 6.836, -12.607], [-3.122, 7.418, -12.7], [1.722, 8.544, -12.492], [2.158, 5.626, -12.494], [0.035, 1.805, -10.515], [4.665, 4.437, -10.477], [-1.528, 9.748, -10.483], [-1.596, 4.482, -10.434], [1.543, 9.656, -10.387], [1.586, 4.533, -10.422], [3.002, 7.085, -10.389], [-0.01, 7.11, -10.319], [-3.072, 7.098, -10.313], [0.007, 3.607, -9.883], [3.096, 3.559, -9.842], [1.543, 11.483, -9.805], [4.625, 6.238, -9.84], [3.096, 8.855, -9.712], [-3.082, 8.897, -9.765], [-0.023, 8.88, -9.711], [-1.552, 6.216, -9.695], [1.512, 6.241, -9.646], [0.003, 3.569, -7.931], [3.085, 3.558, -7.922], [4.622, 6.224, -7.92], [1.535, 11.529, -7.89], [-3.076, 8.89, -7.884], [3.083, 8.872, -7.841], [-0.008, 8.886, -7.842], [-1.542, 6.216, -7.823], [1.535, 6.225, -7.799], [1.538, 2.683, -7.284], [-1.517, 2.662, -7.265], [1.536, 13.317, -7.28], [-0.007, 10.667, -7.252], [3.092, 5.33, -7.261], [3.068, 10.652, -7.234], [-0.005, 5.32, -7.227], [-1.547, 7.999, -7.228], [1.536, 8.004, -7.211], [3.074, 10.658, -5.344], [-1.541, 7.998, -5.343], [-0.003, 10.664, -5.355], [4.626, 7.991, -5.361], [-0.002, 5.321, -5.341], [1.539, 7.998, -5.332], [-0.0, -0.0, -5.369], [1.539, 2.672, -5.371], [3.089, 5.327, -5.36], [1.536, 11.55, -4.721], [-3.082, 8.888, -4.727], [3.074, 3.554, -4.723], [3.086, 8.88, -4.717], [-1.539, 6.219, -4.714], [-0.002, 8.888, -4.713], [4.62, 6.218, -4.725], [0.004, 3.547, -4.718], [1.543, 6.212, -4.72], [1.538, 11.546, -2.831], [-3.077, 8.882, -2.831], [3.077, 3.553, -2.831], [3.077, 8.882, -2.831], [-1.538, 6.217, -2.831], [0.0, 8.882, -2.831], [4.615, 6.217, -2.831], [0.0, 3.553, -2.831], [1.538, 6.217, -2.831], [4.615, 4.441, -2.204], [0.0, 1.776, -2.204], [1.538, 4.441, -2.204], [1.538, 9.77, -2.204], [-3.077, 7.105, -2.204], [-1.538, 9.77, -2.204], [3.077, 7.105, -2.204], [-1.538, 4.441, -2.204], [0.0, 7.105, -2.204], [4.615, 4.441, -0.317], [0.0, 1.776, -0.317], [1.538, 4.441, -0.317], [1.538, 9.77, -0.317], [-3.077, 7.105, -0.317], [-1.538, 9.77, -0.317], [3.077, 7.105, -0.317], [-1.538, 4.441, -0.317], [0.0, 7.105, -0.317], [3.077, 10.658, 0.307], [-1.538, 7.993, 0.307], [0.0, 10.658, 0.307], [4.615, 7.993, 0.307], [0.0, 5.329, 0.307], [1.538, 7.993, 0.307], [0.0, 0.0, 0.307], [1.538, 2.664, 0.307], [3.077, 5.329, 0.307], [3.077, 10.658, 2.2], [-1.538, 7.993, 2.2], [0.0, 10.658, 2.2], [4.615, 7.993, 2.2], [0.0, 5.329, 2.2], [1.538, 7.993, 2.2], [0.0, 0.0, 2.2], [1.538, 2.664, 2.2], [3.077, 5.329, 2.2], [4.615, 4.441, 2.831], [0.0, 1.776, 2.831], [1.538, 4.441, 2.831], [1.538, 9.77, 2.831], [-3.077, 7.105, 2.831], [-1.538, 9.77, 2.831], [3.077, 7.105, 2.831], [-1.538, 4.441, 2.831], [0.0, 7.105, 2.831], [4.615, 4.438, 4.717], [0.001, 1.772, 4.717], [1.535, 4.44, 4.716], [1.539, 9.767, 4.719], [-3.076, 7.105, 4.715], [-1.537, 9.767, 4.718], [3.078, 7.103, 4.718], [-1.54, 4.439, 4.72], [-0.002, 7.102, 4.716], [1.541, 11.546, 5.346], [-3.075, 8.88, 5.351], [3.072, 3.552, 5.344], [3.076, 8.877, 5.356], [-1.542, 6.217, 5.349], [0.001, 8.875, 5.349], [4.616, 6.214, 5.352], [-0.002, 3.548, 5.348], [1.538, 6.219, 5.346], [3.071, 3.553, 7.222], [1.537, 6.222, 7.226], [1.546, 11.544, 7.226], [-0.004, 3.545, 7.229], [4.616, 6.212, 7.235], [-3.073, 8.881, 7.235], [0.002, 8.873, 7.232], [-1.545, 6.216, 7.231], [3.075, 8.874, 7.242], [0.001, 10.656, 7.824], [-0.002, 5.328, 7.834], [3.069, 5.331, 7.858], [1.536, 2.662, 7.87], [-4.606, 7.992, 7.873], [4.613, 7.983, 7.877], [3.076, 10.647, 7.878], [-1.54, 7.992, 7.88], [1.539, 7.991, 7.893], [0.003, 10.658, 9.683], [-0.012, 5.33, 9.697], [3.06, 5.328, 9.742], [1.54, 2.674, 9.761], [-4.595, 7.985, 9.762], [4.62, 7.973, 9.767], [3.078, 10.64, 9.772], [-1.533, 7.996, 9.778], [1.536, 7.988, 9.8], [3.093, 3.555, 10.334], [-0.008, 3.566, 10.356], [1.533, 11.532, 10.363], [-1.542, 6.21, 10.375], [4.617, 6.181, 10.385], [-0.0, 8.906, 10.395], [1.507, 6.199, 10.409], [3.095, 8.858, 10.444], [-3.064, 8.898, 10.441], [3.383, 3.559, 12.189], [-0.126, 3.835, 12.208], [1.224, 11.501, 12.222], [4.628, 5.875, 12.239], [-1.382, 5.994, 12.247], [-0.048, 9.204, 12.266], [1.171, 6.126, 12.289], [3.25, 8.82, 12.334], [-2.914, 9.034, 12.328], [1.588, 3.035, 13.545], [-1.305, 2.385, 13.643], [1.461, 8.048, 13.64], [2.883, 10.677, 13.666], [-1.419, 7.875, 13.695], [-4.416, 7.928, 13.764], [2.868, 5.543, 13.796], [4.373, 3.965, 15.104], [-1.319, 5.731, 15.27], [1.197, 9.799, 15.625], [0.3, 3.048, 15.733], [-1.641, 9.887, 15.737], [3.637, 8.851, 15.919], [4.926, 6.268, 16.174], [2.189, 6.703, 16.062], [-0.104, 7.638, 16.267], [-3.364, 8.094, 16.26], [2.628, 4.396, 16.961], [-0.072, 4.956, 17.399], [-2.711, 5.937, 17.327], [0.751, 11.727, 17.427], [0.971, 2.274, 18.016], [1.591, 9.105, 18.071], [-1.883, 3.399, 18.36], [-0.999, 10.013, 18.252], [2.756, 6.615, 18.652], [-2.407, 7.995, 19.021], [5.342, 6.049, 18.75], [0.126, 7.228, 18.849], [2.093, 11.326, 19.586], [1.362, 4.498, 19.469], [3.888, 4.259, 19.744], [-1.426, 5.535, 19.914], [2.23, 2.135, 20.692], [2.952, 8.638, 20.572], [0.342, 9.682, 20.558], [-0.441, 2.925, 20.518], [-4.55, 8.218, 21.145], [0.8, 7.072, 21.361], [3.848, 6.578, 21.642], [-1.661, 7.815, 21.565], [2.185, 4.622, 21.937], [-3.371, 5.714, 22.008], [0.143, 11.726, 22.06], [-0.494, 5.043, 22.145], [1.456, 8.98, 23.091], [0.911, 2.241, 22.823], [-1.008, 9.801, 23.331], [-2.122, 3.502, 23.304]]}, "structure_relaxed_in_r2scan": {"lattice_angstrom": [[6.153, 5.329, 0.0], [-4.615, 7.993, 0.0], [-2.991, -1.413, 39.333]], "species": ["Pt", "Pt", "Pt", "Pt", "Pt", "Ga", "Pt", "Ga", "Ga", "Ga", "Si", "Ga", "Pt", "Pt", "Pt", "Pt", "Pt", "Ga", "Pt", "Pt", "Si", "Si", "Si", "Si", "Si", "Si", "Si", "Si", "Si", "C", "C", "C", "C", "C", "C", "C", "C", "C", "Si", "Si", "Si", "Si", "Si", "Si", "Si", "Si", "Si", "C", "C", "C", "C", "C", "C", "C", "C", "C", "Si", "Si", "Si", "Si", "Si", "Si", "Si", "Si", "Si", "C", "C", "C", "C", "C", "C", "C", "C", "C", "Si", "Si", "Si", "Si", "Si", "Si", "Si", "Si", "Si", "C", "C", "C", "C", "C", "C", "C", "C", "C", "Si", "Si", "Si", "Si", "Si", "Si", "Si", "Si", "Si", "C", "C", "C", "C", "C", "C", "C", "C", "C", "Si", "Si", "Si", "Si", "Si", "Si", "Si", "Si", "Si", "C", "C", "C", "C", "C", "C", "C", "C", "C", "Si", "Si", "Si", "Si", "Si", "Si", "Si", "Si", "Si", "C", "C", "C", "C", "C", "C", "C", "C", "C", "Si", "Si", "Si", "Si", "Si", "Si", "Si", "Si", "Si", "C", "C", "C", "C", "C", "C", "C", "C", "C", "Si", "Si", "Si", "Si", "Si", "Si", "Si", "Si", "Si", "C", "C", "C", "C", "C", "C", "C", "C", "C", "Si", "Si", "Si", "Si", "Si", "Si", "Si", "Si", "Si", "Pt", "Pt", "Pt", "Pt", "Pt", "Pt", "Pt", "Ga", "Ga", "Ga", "Ga", "Pt", "Pt", "Pt", "Ga", "Pt", "Ga", "Pt", "Pt", "Pt", "Pt", "Pt", "Pt", "Ga", "Ga", "Pt", "Pt", "Ga", "Ga", "Ga", "Ga", "Pt", "Pt", "Pt", "Pt", "Pt", "Pt", "Pt", "Pt", "Ga", "Ga", "Pt", "Pt", "Ga", "Ga", "Ga", "Ga", "Pt", "Pt"], "cartesian_positions_angstrom": [[-0.077, 9.389, -15.598], [2.632, 8.622, -15.294], [-0.838, 2.788, -15.424], [1.978, 2.418, -15.302], [3.486, 5.812, -15.068], [0.052, 0.36, -14.957], [-2.033, 7.48, -14.989], [0.718, 7.114, -14.755], [1.073, 10.484, -13.591], [0.131, 4.359, -13.581], [2.924, 3.587, -13.413], [4.039, 7.447, -13.12], [4.914, 4.766, -12.84], [0.372, 1.884, -12.822], [-1.392, 9.389, -12.801], [-2.173, 4.632, -12.704], [-0.505, 6.786, -12.616], [-3.115, 7.29, -12.716], [1.753, 8.437, -12.429], [2.097, 5.543, -12.547], [0.03, 1.799, -10.487], [4.655, 4.445, -10.474], [-1.528, 9.752, -10.469], [-1.586, 4.484, -10.421], [1.559, 9.668, -10.372], [1.583, 4.549, -10.416], [3.007, 7.125, -10.383], [0.016, 7.134, -10.346], [-3.072, 7.108, -10.324], [0.012, 3.608, -9.876], [3.093, 3.562, -9.839], [1.54, 11.498, -9.808], [4.617, 6.241, -9.836], [3.109, 8.877, -9.681], [-3.08, 8.897, -9.759], [-0.016, 8.893, -9.706], [-1.535, 6.228, -9.719], [1.518, 6.258, -9.647], [0.006, 3.575, -7.924], [3.084, 3.56, -7.919], [4.618, 6.228, -7.916], [1.536, 11.531, -7.892], [-3.076, 8.892, -7.884], [3.09, 8.882, -7.825], [-0.005, 8.892, -7.839], [-1.534, 6.224, -7.838], [1.535, 6.236, -7.805], [1.54, 2.683, -7.277], [-1.513, 2.666, -7.254], [1.536, 13.32, -7.276], [-0.004, 10.671, -7.246], [3.089, 5.333, -7.256], [3.076, 10.665, -7.23], [-0.002, 5.328, -7.226], [-1.543, 8.002, -7.228], [1.54, 8.012, -7.202], [3.076, 10.664, -5.342], [-1.541, 8.0, -5.344], [-0.002, 10.667, -5.353], [4.629, 7.993, -5.356], [-0.001, 5.326, -5.341], [1.54, 8.002, -5.329], [-0.001, 0.002, -5.369], [1.54, 2.674, -5.369], [3.086, 5.33, -5.359], [1.538, 11.552, -4.717], [-3.081, 8.889, -4.726], [3.076, 3.556, -4.72], [3.086, 8.884, -4.714], [-1.537, 6.222, -4.712], [-0.002, 8.89, -4.71], [4.619, 6.218, -4.721], [0.005, 3.553, -4.715], [1.542, 6.217, -4.716], [1.538, 11.546, -2.831], [-3.077, 8.882, -2.831], [3.077, 3.553, -2.831], [3.077, 8.882, -2.831], [-1.538, 6.217, -2.831], [0.0, 8.882, -2.831], [4.615, 6.217, -2.831], [0.0, 3.553, -2.831], [1.538, 6.217, -2.831], [4.615, 4.441, -2.204], [0.0, 1.776, -2.204], [1.538, 4.441, -2.204], [1.538, 9.77, -2.204], [-3.077, 7.105, -2.204], [-1.538, 9.77, -2.204], [3.077, 7.105, -2.204], [-1.538, 4.441, -2.204], [0.0, 7.105, -2.204], [4.615, 4.441, -0.317], [0.0, 1.776, -0.317], [1.538, 4.441, -0.317], [1.538, 9.77, -0.317], [-3.077, 7.105, -0.317], [-1.538, 9.77, -0.317], [3.077, 7.105, -0.317], [-1.538, 4.441, -0.317], [0.0, 7.105, -0.317], [3.077, 10.658, 0.307], [-1.538, 7.993, 0.307], [0.0, 10.658, 0.307], [4.615, 7.993, 0.307], [0.0, 5.329, 0.307], [1.538, 7.993, 0.307], [0.0, 0.0, 0.307], [1.538, 2.664, 0.307], [3.077, 5.329, 0.307], [3.077, 10.658, 2.2], [-1.538, 7.993, 2.2], [0.0, 10.658, 2.2], [4.615, 7.993, 2.2], [0.0, 5.329, 2.2], [1.538, 7.993, 2.2], [0.0, 0.0, 2.2], [1.538, 2.664, 2.2], [3.077, 5.329, 2.2], [4.615, 4.441, 2.831], [0.0, 1.776, 2.831], [1.538, 4.441, 2.831], [1.538, 9.77, 2.831], [-3.077, 7.105, 2.831], [-1.538, 9.77, 2.831], [3.077, 7.105, 2.831], [-1.538, 4.441, 2.831], [0.0, 7.105, 2.831], [4.618, 4.438, 4.716], [0.004, 1.772, 4.716], [1.54, 4.439, 4.716], [1.543, 9.766, 4.718], [-3.073, 7.104, 4.714], [-1.534, 9.767, 4.717], [3.082, 7.102, 4.717], [-1.536, 4.438, 4.717], [0.004, 7.103, 4.715], [1.545, 11.545, 5.344], [-3.071, 8.88, 5.348], [3.078, 3.551, 5.344], [3.081, 8.876, 5.352], [-1.537, 6.216, 5.343], [0.006, 8.876, 5.347], [4.621, 6.212, 5.351], [0.002, 3.546, 5.345], [1.544, 6.216, 5.346], [3.078, 3.551, 7.227], [1.548, 6.218, 7.23], [1.553, 11.543, 7.226], [0.006, 3.539, 7.229], [4.623, 6.209, 7.238], [-3.064, 8.88, 7.233], [0.012, 8.871, 7.232], [-1.537, 6.213, 7.226], [3.083, 8.87, 7.24], [0.009, 10.656, 7.827], [0.006, 5.323, 7.83], [3.079, 5.326, 7.866], [1.546, 2.658, 7.87], [-4.596, 7.992, 7.867], [4.622, 7.98, 7.869], [3.083, 10.645, 7.864], [-1.529, 7.988, 7.866], [1.549, 7.987, 7.888], [0.015, 10.659, 9.693], [-0.007, 5.319, 9.698], [3.076, 5.318, 9.763], [1.557, 2.667, 9.77], [-4.585, 7.988, 9.762], [4.631, 7.968, 9.764], [3.087, 10.642, 9.761], [-1.517, 7.987, 9.762], [1.554, 7.986, 9.8], [3.106, 3.548, 10.357], [0.006, 3.553, 10.358], [1.549, 11.538, 10.362], [-1.533, 6.204, 10.363], [4.628, 6.181, 10.395], [0.018, 8.897, 10.373], [1.513, 6.194, 10.399], [3.115, 8.864, 10.423], [-3.038, 8.888, 10.429], [3.386, 3.449, 12.227], [-0.158, 3.802, 12.216], [1.226, 11.66, 12.217], [4.667, 5.862, 12.256], [-1.44, 5.905, 12.232], [-0.1, 9.152, 12.24], [1.194, 6.136, 12.27], [3.329, 8.909, 12.306], [-2.766, 9.03, 12.303], [1.518, 2.966, 13.595], [-1.364, 2.357, 13.67], [1.517, 8.079, 13.555], [2.714, 10.678, 13.693], [-1.347, 7.748, 13.699], [-4.275, 8.06, 13.814], [2.854, 5.415, 13.723], [4.55, 4.044, 15.065], [-1.387, 5.739, 15.279], [1.143, 9.724, 15.629], [0.196, 3.129, 15.742], [-1.466, 9.888, 15.653], [3.622, 8.916, 15.904], [4.864, 6.282, 16.262], [2.181, 6.725, 15.938], [-0.142, 7.561, 16.339], [-3.33, 8.213, 16.268], [2.545, 4.376, 16.75], [-0.096, 4.947, 17.497], [-2.745, 6.032, 17.349], [0.675, 11.729, 17.444], [0.982, 2.246, 17.944], [1.575, 9.144, 18.057], [-1.998, 3.482, 18.381], [-1.08, 10.088, 18.257], [2.728, 6.601, 18.511], [-2.418, 8.03, 19.103], [5.332, 6.076, 18.775], [0.112, 7.258, 18.874], [2.051, 11.302, 19.601], [1.4, 4.465, 19.45], [3.893, 4.295, 19.779], [-1.481, 5.566, 19.935], [2.16, 2.197, 20.732], [2.897, 8.602, 20.6], [0.25, 9.651, 20.539], [-0.501, 2.941, 20.448], [-4.57, 8.274, 21.152], [0.762, 7.05, 21.33], [3.849, 6.599, 21.718], [-1.675, 7.845, 21.606], [2.18, 4.647, 21.961], [-3.428, 5.722, 22.013], [0.156, 11.715, 22.048], [-0.522, 5.037, 22.122], [1.388, 9.021, 23.091], [0.861, 2.298, 22.886], [-1.067, 9.888, 23.39], [-2.141, 3.524, 23.304]]}}], "notes_on_the_results": {"notes": ["the search could add or remove atoms at the chemical potentials given, as if from a reservoir, and the interface energy includes what that gained; had the two crystals been their only source, with pure elements left over, the same cells would give 1.50 J/m², or less if those elements reacted in turn"]}, "run_times": ["structure search with the learned potential PET-MAD, 3 runs (187 to 240 atoms): 729 to 1,007 s each on 16 vCPUs (AMD EPYC, Intel Xeon).", "r²SCAN relaxation in our DFT code, 3 runs (187 to 240 atoms): 175 to 714 s each on 16 vCPUs (Intel Xeon).", "r²SCAN single point in our DFT code (187 atoms): 1,388 s on 16 vCPUs (Intel Xeon).", "r²SCAN single point in our DFT code, 2 runs (215 to 240 atoms): 518 to 795 s each on 16 vCPUs (Intel Xeon)."]}